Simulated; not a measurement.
{"formula": "Rb3TcN3", "space_group": "P2_1/c", "property": "effective masses", "method": {"name": "r²SCAN without spin–orbit coupling or phonons, as the bare bands' conductivity masses, averaged over each edge's carriers at 300 K", "program": "The DFT code and BoltzTraP2 26.3.1"}, "notes": ["A carrier's mass is the harmonic mean over directions.", "The distance to the next band is the least at one k-point, among the states within 0.1 eV of the edge.", "Coordinates of k are in the reciprocal axes of the conventional cell.", "The remaining notes are on the crystal's structure and ground state.", "The gap in r²SCAN is typically 20 to 30% too narrow, by our tests."], "caution": "Some of these results are doubtful; see the notes after them.", "values": {"electron_mass_mₑ": 3.3, "electron_masses_by_direction_mₑ": {"at 22° from [101]": 2.2, "along [10−1]": 4.4, "along b": 4.8}, "electron_density_of_states_mass_mₑ": 3.1, "effective_density_of_conduction_states_at_300_K_per_cm3": 1.3e+20, "conduction_bottom_at": "Γ", "distance_to_the_next_conduction_band_eV": 0.0, "hole_mass_mₑ": 6.1, "hole_masses_by_direction_mₑ": {"at 13° from a": 3.5, "at 13° from the normal to the ab plane": 7.7, "along b": 14}, "hole_density_of_states_mass_mₑ": 8.5, "effective_density_of_valence_states_at_300_K_per_cm3": 6.3e+20, "valence_top_at": "near k = (0.5, 0.23, 0)", "distance_to_the_next_valence_band_eV": 0.0}, "structure": {"cell": {"a": 7.728, "b": 7.002, "c": 11.308, "beta": 95.41}, "sites": [["Rb", "4e", 0.0366, 0.094, 0.1561], ["Rb", "4e", 0.3652, 0.1806, 0.9306], ["Rb", "4e", 0.3631, 0.6798, 0.8065], ["Tc", "4e", 0.1469, 0.5679, 0.0606], ["N", "4e", 0.1007, 0.0637, 0.4077], ["N", "4e", 0.233, 0.6998, 0.5403], ["N", "4e", 0.2767, 0.0674, 0.6676]], "relaxed_in": "r²SCAN", "starting_structure": "a calculated one from the Alexandria database"}, "ground_state": {"method": "r²SCAN", "program": "dft", "energy_above_hull_meV_per_atom": 0, "magnetic_order": "none"}, "notes_on_the_results": {"on_the_method": {"known_error": "We have no test on bands as narrow as its electrons' and holes', whose masses depend strongly on the functional, and whose real carriers often hop as small polarons."}}, "run_times": {"this_property": ["r²SCAN single point with band energies, 5 runs (28 atoms, 18 k-points): from 24 s (bands at 32 k-points) to 80 s (bands at 225 k-points) on 16 vCPUs, summing to 4.5 min.", "r²SCAN single point with band energies (28 atoms, 18 k-points, bands at 1 k-point): 22 s on 4 vCPUs (Intel Xeon).", "BoltzTraP2, band interpolation and Boltzmann transport (28 atoms, 6 bands, 394 irreducible k-points): 3 s on 4 vCPUs (Intel Xeon).", "Together these used 73 vCPU-minutes."]}}